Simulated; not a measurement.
{"material": "amorphous Al₇₄Si₁₈Y₈ oxide", "family": "amorphous high-κ oxides", "design": {"base": "Al", "second": "Si", "second_percent": 18, "third": "Y", "third_percent": 8, "fourth": null, "fourth_percent": 0, "nitrogen": 0}, "nominal_atomic_percent": {"Al": 28.57, "O": 61.39, "Si": 6.95, "Y": 3.09}, "method": "One cell of this glass, which learned potentials quenched from the melt and DFT then relaxed. One cell's values scatter about the glass's. Springs kept the hot anions from pairing. So fast a quench leaves more disorder than a real glass has, and the composition may really crystallise or unmix. VASP then calculated the cells in r²SCAN+rVV10 at one k-point, without spin. A cell counts as relaxed if no force is over 0.15 eV/Å. A learned potential proposes how the ions follow a strain or a field, and directions in which it slides are pinned. That can leave one cell's modulus a fifth too high. The moduli are Voigt's averages, an upper bound. Neighbours are counted within 1.32 times the cation's usual distance to its three nearest anions, and their means are over the cations. The mean bond length averages each kind of bond's median. The formation energy is from the elements' crystals and molecules, whose runs had their own cutoff and k-meshes, with no correction. The electrons' responses are plain r²SCAN's. The spectrum is of independent electrons on a finer mesh, with the empty bands raised by HSE06's shift. Tauc's line is fitted where α is 30,000 to 200,000 per cm, and no gap is given where it ends well below the cells' lowest transitions. The index is at 633 nm, from ε∞ in a finite field, with that spectrum's dispersion.", "check_against_measurements": {"summary": "Against measurements on dense films and bulk glasses of oxides and oxynitrides, this method's mean error, and its root-mean-square error in a change, were: density 1% low and 5% (45 cases); Young's modulus 18% low and 21% (29 cases); index 1% high and 3% (34 cases); dielectric constant κ 3% low and 37% (76 cases); Tauc gap 13% low and 23% (31 cases, and 1 with no value). Over amorphous materials of all sorts, they were 1% high and 2% for 50 bond lengths, and 1% high and 13% for 53 coordination numbers. No formation energy or thermal conductivity was compared.", "properties": {"density": {"bar": "met", "least_change_taken_as_resolved": "12%"}, "Young's modulus": {"bar": "missed, with an error in a change of 21% (23% among films), against a bar of 11% and 64% for predicting no change", "least_change_taken_as_resolved": "26%"}, "refractive index": {"bar": "missed, with an error in a change of 4.1% among films, against a bar of 3.5% and 19% for predicting no change", "least_change_taken_as_resolved": "7%"}, "dielectric constant κ": {"bar": "missed, with an error in a change of 37% (45% among films), against a bar of 15% and 90% for predicting no change", "least_change_taken_as_resolved": "57%"}, "Tauc gap": {"bar": "missed, with an error in a change of 23%, against a bar of 9% and 39% for predicting no change", "least_change_taken_as_resolved": "26%"}, "mean bond length": {"bar": "missed, with an error in a change of 2.7% among films, against a bar of 2% and 22% for predicting no change", "least_change_taken_as_resolved": "4%"}, "mean coordination number": {"bar": "missed, with an error in a change of 13% (15% among films), against a bar of 10% and 69% for predicting no change", "least_change_taken_as_resolved": "17%"}}}, "atoms_in_the_cell": {"Al": 29, "O": 62, "Si": 7, "Y": 3}, "density_g_per_cm3": 3.119, "youngs_modulus_gpa": 127.818, "mean_coordination": 4.462, "mean_bond_length_angstrom": 1.828, "formation_energy_ev_per_atom": -3.203, "bulk_modulus_gpa": 105.357, "shear_modulus_gpa": 49.244, "failures": [], "structure_from_the_learned_potential": {"cubic_cell_side_angstrom": 10.613, "positions_angstrom": {"Al": [[4.879, 8.442, 0.081], [2.07, 4.764, 5.055], [10.189, 1.185, 2.484], [7.386, 2.761, 6.996], [2.361, 7.213, 9.833], [7.301, 4.098, 4.654], [7.391, 7.262, 1.295], [9.265, 5.464, 2.577], [2.463, 6.686, 2.565], [0.732, 5.078, 10.577], [5.523, 10.441, 5.423], [8.359, 7.675, 8.751], [6.8, 6.23, 6.22], [5.745, 0.7, 0.693], [6.028, 9.733, 2.846], [10.066, 3.985, 5.523], [4.25, 7.784, 4.891], [6.661, 10.423, 8.493], [2.88, 7.014, 7.309], [6.586, 4.117, 1.677], [10.563, 0.275, 10.024], [2.109, 1.568, 8.396], [1.15, 3.856, 2.31], [10.185, 7.88, 0.809], [5.481, 8.038, 7.856], [2.135, 10.019, 0.403], [4.671, 4.956, 3.704], [2.37, 4.268, 8.101], [3.73, 4.847, 0.605]], "O": [[7.018, 10.576, 4.391], [0.789, 6.833, 0.184], [1.869, 10.246, 4.56], [9.586, 1.131, 0.704], [2.115, 4.032, 0.857], [6.317, 0.92, 2.363], [4.656, 1.258, 5.177], [8.614, 7.677, 10.54], [1.683, 8.189, 2.738], [9.696, 7.35, 7.709], [6.754, 3.196, 3.184], [10.492, 10.093, 2.906], [6.957, 6.996, 7.954], [10.318, 0.164, 8.31], [2.302, 0.0, 2.001], [6.17, 5.434, 4.469], [5.711, 9.177, 9.321], [7.325, 2.363, 5.25], [1.008, 3.021, 8.277], [10.122, 4.759, 9.316], [2.862, 8.039, 5.9], [0.008, 7.971, 5.237], [7.645, 5.529, 1.844], [9.135, 2.359, 9.299], [4.824, 4.244, 10.004], [5.305, 7.219, 6.176], [5.844, 7.127, 0.58], [4.091, 7.16, 8.583], [5.754, 9.763, 7.017], [9.565, 7.223, 2.369], [2.634, 5.315, 6.708], [0.889, 2.249, 2.86], [7.765, 0.988, 7.487], [3.426, 2.829, 8.361], [2.208, 5.374, 9.396], [7.212, 0.652, 10.181], [9.531, 10.157, 5.965], [4.704, 1.587, 10.248], [7.278, 4.523, 6.458], [0.363, 9.423, 0.275], [2.185, 0.729, 6.932], [7.316, 8.572, 2.535], [10.345, 4.571, 1.497], [3.83, 6.554, 3.705], [4.935, 9.218, 4.184], [10.611, 5.541, 6.043], [8.176, 9.417, 8.325], [1.54, 5.297, 3.364], [7.381, 2.995, 0.601], [1.682, 0.77, 9.919], [6.098, 2.677, 8.216], [4.87, 4.518, 1.979], [9.039, 4.469, 4.12], [8.751, 1.527, 3.27], [8.282, 7.021, 5.475], [3.169, 6.474, 0.958], [1.066, 3.335, 5.367], [3.123, 8.755, 10.449], [5.141, 9.76, 1.257], [9.331, 3.224, 7.0], [3.511, 3.898, 4.479], [1.68, 7.881, 8.253]], "Si": [[9.799, 6.935, 6.167], [1.498, 9.732, 3.1], [4.884, 2.85, 9.23], [10.024, 3.432, 8.471], [8.99, 10.518, 7.398], [7.211, 1.591, 3.707], [8.265, 1.873, 10.563]], "Y": [[1.166, 9.386, 6.569], [8.919, 8.915, 4.102], [2.653, 1.68, 4.902]]}}, "structure_relaxed_by_dft": {"cubic_cell_side_angstrom": 10.6, "positions_angstrom": {"Al": [[4.865, 8.426, 0.081], [2.088, 4.746, 5.035], [10.163, 1.179, 2.476], [7.377, 2.751, 6.988], [2.347, 7.211, 9.82], [7.298, 4.094, 4.651], [7.374, 7.25, 1.293], [9.26, 5.456, 2.575], [2.459, 6.673, 2.563], [0.729, 5.077, 10.551], [5.525, 10.417, 5.414], [8.354, 7.664, 8.755], [6.8, 6.224, 6.215], [5.724, 0.7, 0.695], [6.02, 9.719, 2.841], [10.062, 3.964, 5.51], [4.246, 7.77, 4.887], [6.652, 10.406, 8.487], [2.868, 7.011, 7.297], [6.572, 4.121, 1.674], [10.551, 0.276, 10.012], [2.114, 1.576, 8.394], [1.147, 3.838, 2.291], [10.177, 7.881, 0.82], [5.477, 8.023, 7.848], [2.143, 10.022, 0.407], [4.683, 4.946, 3.706], [2.352, 4.271, 8.073], [3.728, 4.845, 0.601]], "O": [[7.013, 10.551, 4.378], [0.779, 6.83, 0.178], [1.863, 10.238, 4.568], [9.572, 1.132, 0.697], [2.115, 4.029, 0.842], [6.278, 0.922, 2.368], [4.682, 1.254, 5.139], [8.6, 7.673, 10.543], [1.69, 8.18, 2.742], [9.693, 7.347, 7.716], [6.722, 3.2, 3.187], [10.48, 10.08, 2.906], [6.956, 6.983, 7.952], [10.307, 0.181, 8.301], [2.319, 0.003, 2.009], [6.177, 5.441, 4.465], [5.699, 9.161, 9.312], [7.33, 2.356, 5.244], [1.002, 3.017, 8.268], [10.092, 4.758, 9.304], [2.87, 8.046, 5.899], [0.024, 7.952, 5.241], [7.64, 5.526, 1.843], [9.106, 2.363, 9.284], [4.83, 4.244, 9.997], [5.307, 7.209, 6.168], [5.826, 7.108, 0.582], [4.081, 7.153, 8.569], [5.753, 9.743, 7.008], [9.573, 7.21, 2.378], [2.625, 5.318, 6.68], [0.881, 2.238, 2.847], [7.746, 0.98, 7.477], [3.419, 2.846, 8.346], [2.191, 5.381, 9.365], [7.192, 0.648, 10.171], [9.521, 10.146, 5.954], [4.69, 1.585, 10.226], [7.267, 4.514, 6.457], [0.369, 9.421, 0.286], [2.21, 0.731, 6.932], [7.31, 8.559, 2.529], [10.335, 4.569, 1.484], [3.817, 6.532, 3.714], [4.926, 9.2, 4.174], [10.581, 5.514, 6.063], [8.173, 9.405, 8.328], [1.544, 5.276, 3.352], [7.356, 2.993, 0.604], [1.682, 0.779, 9.912], [6.088, 2.668, 8.199], [4.858, 4.519, 1.979], [9.037, 4.461, 4.109], [8.715, 1.526, 3.235], [8.278, 7.017, 5.478], [3.159, 6.468, 0.954], [1.078, 3.326, 5.357], [3.114, 8.748, 10.434], [5.132, 9.74, 1.256], [9.32, 3.203, 6.981], [3.528, 3.881, 4.472], [1.673, 7.888, 8.242]], "Si": [[9.795, 6.922, 6.174], [1.502, 9.725, 3.102], [4.874, 2.855, 9.21], [10.002, 3.429, 8.456], [8.979, 10.508, 7.389], [7.181, 1.589, 3.704], [8.244, 1.873, 10.552]], "Y": [[1.173, 9.386, 6.57], [8.914, 8.898, 4.102], [2.668, 1.672, 4.901]]}}, "run_times": ["melt and quench on the learned potential PET-MAD-S 1.6 (with VASP's single points, to correct its pressure), 6 runs (101 atoms): 3,451 to 6,630 s each on 4 vCPUs (AMD EPYC, Intel Xeon).", "r²SCAN+rVV10 relaxation in VASP, 6 runs (101 atoms): 196 to 473 s each on 16 vCPUs (AMD EPYC, Intel Xeon).", "r²SCAN response to a field in VASP, 4 runs (101 atoms): 560 to 1,079 s each on 16 vCPUs (AMD EPYC, Intel Xeon).", "r²SCAN+rVV10 force constants in VASP, 4 runs (101 atoms): 417 to 732 s each on 16 vCPUs (AMD EPYC).", "r²SCAN+rVV10 elastic constants in VASP, 6 runs (101 atoms): 600 to 957 s each on 16 vCPUs (AMD EPYC, Intel Xeon).", "HSE06 levels in VASP, 4 runs (101 atoms): 144 to 192 s each on 16 vCPUs (AMD EPYC).", "r²SCAN optical spectrum in VASP, 4 runs (101 atoms): 335 to 661 s each on 16 vCPUs (AMD EPYC, Intel Xeon)."]}